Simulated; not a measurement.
{"step": "Ir(CH2CHCHCH2)(Cp)* → Ir(Cp)* + CH2CHCHCH2*", "covered_by": "CO*, 14 in the cell, or 7.7 a nm²", "abbreviations": {"Cp": "cyclopentadienyl, C5H5"}, "face": "Ir(211)", "about": "Part of a network of reactions for the thermal atomic layer deposition of Ir on itself. The slab was cut from the crystal at rev-vdW-DF2's lattice (a = 3.859 Å), and is 8.5 Å thick, with its lowest 50% of atoms held. It has (111) terraces three atoms wide, between (100) steps. In rev-vdW-DF2's tests of this slab with Cl, CO and an adatom, a finer k-mesh than the energies' moved an energy of adsorption by up to 0.008 eV (0.4%), a wider cell (where the site was the same) by 0.009 eV (0.5%), and more held layers by 0.02 eV (1.2%), where the percentages are of those energies' mean size.", "method": "Plane-wave PAW DFT in our DFT code. rev-vdW-DF2 made the structures and vibrations, from starts that learned potentials proposed, and r²SCAN+rVV10, optB88-vdW and RPBE are single points on those structures. optB88-vdW is close kin to rev-vdW-DF2, so their agreement shows little. RPBE has no dispersion, so it binds large fragments too weakly, to the slab and to each other. A star marks what is adsorbed. Energies are electronic, with no zero-point energy unless they say so. PET-MAD ran with D3 dispersion. The slab is Ir120, with its lowest 60 atoms held, in a cell of 1.82 nm² by 27.5 Å, with a dipole correction. Its k-mesh is 2×2 shifted for structures and 2×2 shifted for energies, which are extrapolated from a Gaussian smearing of 0.2 eV. Each energy had a search for lower electronic states. rev-vdW-DF2's also tested for a magnet, and the other methods have spin only where it found one. In a bond or a structure the slab's atoms are marked (s) and the layer's (l), and z is from the slab's highest atom under the layer alone. Atoms count as bonded within 1.22 times the sum of their covalent radii plus 0.1 Å, and hollows of different stacking aren't told apart. Wavenumbers are with the slab held still, so by the reduced mass the stretch of a bond to one of its atoms is too low, by up to about half where that atom is much the lighter. The layer is held still too, so the stretch of a heavy atom's bond to one of its light atoms can be several times too low. The layer's copies are spectators, and whatever the equation names is added to them. Every structure has that same count, which stay whole on the slab but are arranged anew, and its energy is taken against the layer alone, as its own search arranged it, which needn't be the lowest way. What is added can squeeze the spectators into the rest of a small cell, which can cost more than on a wide face at this coverage. Only a metal atom that is added, bare or in a complex, may bond to spectators, and not if one of its ligands is their like. Any other bond to one counts as another species, and so as another step. Whether such a layer would form, or last at a process's temperature, isn't tested here. Each reactant and product is at its lowest found, in a cell of its own with the whole layer. But Ir(CH2CHCHCH2)(Cp)* was sought by landing the free molecule, so a lower form may lie behind a barrier. A path may pass through such a form, and the values still count from the given one.", "the_layer_alone_in_rev-vdW-DF2": {"copies_by_their_bonds": {"C to 1 Ir": 14}}, "search": "The learned potential PET-MAD began 32 scans, tried tops in 64 further arrangements of the spectators, and refined the lowest. A further search put DFT's top on the clean face among the spectators. DFT tried only the lowest few paths, and a lower one may exist. Moves between sites, of the spectators too, are taken to be faster than the step.", "known_errors": ["Against 15 barriers of small molecules on Ru, Rh, Ir and NiAl, derived from measurements (three are those of functionals that match molecular beams, one of them RPBE), the mean absolute error was 0.41 eV (46% of the mean size) in rev-vdW-DF2, 0.50 (55%) in r²SCAN+rVV10, 0.35 (39%) in optB88-vdW and 0.16 (18%) in RPBE. On average rev-vdW-DF2 put the 7 from the gas 0.56 eV (77%) too low, the 5 splittings on the surface 0.29 eV (31%) too low and the 3 recombinations 0.28 eV (22%) too high. In rev-vdW-DF2, 29 differences between them of over 0.2 eV (0.87 on average) were 58% off, and 86% had the right sign. So rev-vdW-DF2 missed our pass mark (0.2 eV and 25%, with differences under 50% off and 85% right in sign). RPBE met it. Trends between faces are barely tested. No measured case had a halogen, a precursor or a large ligand, or was on Mo or a silicide.", "In all 26 whole reactions that were checked against tabulated enthalpies (of metal halides, carbonyls and RuO₄), all four methods put the way from the gaseous precursor to the film too far uphill, by a mean 1.6 to 1.9 eV a molecule (47% to 57% of the mean size). Their spread doesn't show this error, and how it's shared among the steps is unknown.", "That check is of clean faces. Among spectators only two values were checked, water's binding among O on Ru and CO's barrier to burning among O on Rh (with 0.44 of a layer, against the measured 0.5), and the mean absolute error was 0.18 eV (20% of the mean size) in rev-vdW-DF2, 0.33 (37%) in r²SCAN+rVV10, 0.18 (21%) in optB88-vdW and 0.27 (30%) in RPBE. These are too few for a pass.", "A lower arrangement may exist. A fragment that is no step's reactant has seldom had such a start.", "Of 161 random states and tops on covered faces, a search twice as long from another seed found one lower by over 0.1 eV for 29 (18%), by 1.12 eV at most, and only a higher one for 25. It found one for 1 of the 2 that had none.", "In 14 random cases with no spin in the narrower cells, VASP's r²SCAN+rVV10 gave the saddles' heights over their two ends within 0.008 eV of this program's on average (1.0% of their mean size), and 0.04 eV at worst."], "outcome": "The top is a saddle that was converged on DFT's forces, with a negative curvature along its mode. DFT relaxations from its two sides gave the structures before and after it. Those could stop at 0.05 eV/Å, so either may be a shelf and no true minimum.", "top_above_the_reactants_eV": {"covered": {"rev-vdW-DF2": 0.31, "r²SCAN+rVV10": 0.26, "optB88-vdW": 0.29, "RPBE": 0.45, "range": "0.19 eV, 58% of their mean size (0.05 eV without RPBE)"}, "clean": {"rev-vdW-DF2": 0.16, "r²SCAN+rVV10": 0.16, "optB88-vdW": 0.17, "RPBE": 0.14}}, "top_above_the_free_molecule_eV": {"covered": {"rev-vdW-DF2": -2.57, "r²SCAN+rVV10": -3.19, "optB88-vdW": -2.66, "RPBE": 1.01, "range": "4.20 eV, 178% of their mean size (0.62 eV without RPBE)", "signs": "differ, but only by RPBE's"}, "clean": {"rev-vdW-DF2": -4.3, "r²SCAN+rVV10": -4.94, "optB88-vdW": -4.12, "RPBE": -1.7}}, "rise_of_the_top_from_the_clean_face_eV": {"rev-vdW-DF2": 1.73, "r²SCAN+rVV10": 1.75, "optB88-vdW": 1.46, "RPBE": 2.71, "range": "1.25 eV, 65% of their mean size (0.29 eV without RPBE)", "signs": "agree"}, "entrance": "PET-MAD pressed the molecule through the layer onto the slab and lifted it off in several ways, and DFT relaxed only the highest point of the lowest one or two, with the height of its centre held and springs that keep its bonds from stretching far, which can raise it. A point whose layer then moved by over 0.8 Å is passed over, so the easiest way in may be lower. It lay 5.5 Å from the slab, and at 0.13 eV against the free molecule in rev-vdW-DF2. It was still 1.8 Å above the layer there, so that energy probably comes from bending the molecule or rearranging the layer, which weren't told apart. It may be a real cost of getting ready to bind, or may be the search's. The layer moved by up to 0.3 Å in that relaxation, so a point further in may lie higher.", "rates": {"about": "By transition-state theory, at kT/h over the highest in free energy of the top and the two sides, with no tunnelling, diffusion or count of equivalent paths. Where two fragments meet, a constant is per site, and is to be multiplied by both coverages. The adsorbate's atoms vibrate harmonically on a rigid slab, with imaginary modes and those under 50 cm⁻¹ raised to that, which understates the entropy of what is loosely bound. They leave out the layer's own vibrations and the entropy of its arrangements. The products apart have no energy here, so no rise to them is counted.", "°C": [200, 300, 400], "forward": {"rev-vdW-DF2_zero_point_change_to_the_top_eV": -0.02, "rev-vdW-DF2_prefactor_over_the_top_at_300_°C_per_s": "3.5e+12", "log10_rate_constant_per_s": {"rev-vdW-DF2": [9.4, 10.0, 10.4], "r²SCAN+rVV10": [9.9, 10.4, 10.8], "optB88-vdW": [9.6, 10.1, 10.5], "RPBE": [7.8, 8.7, 9.3], "range": [2.1, 1.7, 1.5], "range_without_RPBE": [0.5, 0.4, 0.4]}}, "from_the_gas": {"about": "Of an ideal gas that is trapped at every collision, and then either leaves or takes this step, on 15 sites a nm². It assumes a free way to where the path begins, which may be a ready hole in the layer, so the real chance may be orders of magnitude lower.", "collisions_per_site_and_s_at_10_Pa": [4600.0, 4200.0, 3800.0], "log10_chance_per_collision_if_the_way_in_is_free": {"rev-vdW-DF2": [0.0, 0.0, 0.0], "r²SCAN+rVV10": [0.0, 0.0, 0.0], "optB88-vdW": [0.0, 0.0, 0.0], "RPBE": [-18.4, -16.2, -14.7], "range": [18.4, 16.2, 14.7], "range_without_RPBE": [0.0, 0.0, 0.0]}}}, "in_rev-vdW-DF2": {"apart": {"Ir(CH2CHCHCH2)(Cp)*": "Ir to 3 Ir; C to 1 Ir (×2)"}, "along_the_path": {"before": {"eV_against_the_top_on_the_structures_mesh": -0.09, "parting_Ir1–C5_Å": 2.29, "bonded": "Ir to 3 Ir; C to 1 Ir (×3)"}, "top": {"eV_against_the_top_on_the_structures_mesh": 0.0, "parting_Ir1–C5_Å": 2.7, "bonded": "Ir to 3 Ir; C to 1 Ir (×4)"}, "after": {"eV_against_the_top_on_the_structures_mesh": -1.22, "parting_Ir1–C5_Å": 4.91, "bonded": "Ir to 5 Ir; C to 1 Ir (×4)"}}, "at_the_top": {"bonds_to_the_slab_Å": {"Ir1–Ir(s)": [2.63, 2.64, 2.72], "C2–Ir(s)": [2.14], "C5–Ir(s)": [2.41], "C7–Ir(s)": [2.19], "C9–Ir(s)": [2.15]}, "own_bonds_Å": {"C2–C5": 1.43, "C5–C7": 1.46, "C7–C9": 1.43, "Ir1–C12": 2.24, "Ir1–C14": 2.25, "C12–C14": 1.42, "Ir1–C16": 2.21, "C14–C16": 1.44, "Ir1–C18": 2.16, "C16–C18": 1.43, "Ir1–C20": 2.15, "C12–C20": 1.44, "C18–C20": 1.44}, "bader_charge_e": 0.49, "bader_charges_e": {"Ir1": 0.31, "C2": -0.1, "C5": -0.08, "C7": -0.08, "C9": -0.09, "C12": -0.06, "C14": -0.07, "C16": -0.07, "C18": -0.07, "C20": -0.07}, "work_function_eV": {"the_layer_alone": 6.36, "with_it": 5.52}, "wavenumbers_cm-1": "6 56 85 100 122 129 149 159 204 302 303 344 384 396 402 465 500 536 556 564 748 771 801 803 815 841 848 857 877 901 925 932 947 970 982 1003 1029 1033 1041 1048 1111 1162 1198 1236 1336 1342 1348 1373 1388 1406 1451 1478 3036 3046 3069 3124 3127 3131 3167 3167 3172 3179 3195", "to_the_nearest_spectators_Å": ["H17–O(l) 2.25", "H13–O(l) 2.32", "H4–C(l) 2.36"], "structure_Å": "Ir1 0.00 0.00 1.54; C2 3.47 0.70 1.58; H3 4.44 0.36 1.23; H4 3.49 1.69 2.01; C5 2.60 -0.25 2.21; H6 2.05 0.10 3.07; C7 2.87 -1.69 2.11; H8 2.26 -2.35 2.73; C9 4.14 -2.13 1.62; H10 4.93 -1.40 1.43; H11 4.53 -3.10 1.92; C12 -0.91 1.17 3.21; H13 -0.70 2.21 3.42; C14 -0.23 0.06 3.78; H15 0.59 0.12 4.50; C16 -0.79 -1.15 3.25; H17 -0.49 -2.16 3.50; C18 -1.85 -0.78 2.35; H19 -2.45 -1.45 1.75; C20 -1.90 0.65 2.31; H21 -2.57 1.23 1.68; Ir(s) -0.41 1.33 -0.80; Ir(s) 0.11 -1.27 -0.77; Ir(s) 2.07 0.49 -0.02; Ir(s) 2.76 -2.18 -0.02; O(l) -0.55 -3.92 2.10; O(l) -1.95 3.72 2.17; C(l) 1.61 3.11 1.82"}}, "notes": ["In RPBE the reactant lies above the free molecule at this structure, so barriers and rates from that state mean little there."], "doubts": ["Some of these results are doubtful; see the notes after them."], "notes_on_the_results": {"doubts": ["On a rigid slab the saddle has no imaginary mode, so its lowest one is left out of the rates."]}, "run_times": ["a search for a fragment's layers with the learned potential PET-MAD (196 atoms): 5,091 s on 16 vCPUs (AMD EPYC).", "anneals by molecular dynamics, and relaxations with a learned potential, and not DFT (148 atoms): 40 s on one shared H100.", "relaxations with a learned potential, and not DFT (148 atoms): 1 s on one shared H100.", "rev-vdW-DF2 relaxation of a slab in our DFT code, 4 runs (148 atoms): 504 to 1,521 s each on 16 vCPUs (AMD EPYC, Intel Xeon).", "rev-vdW-DF2 single point on a slab in our DFT code, with a search for lower electronic states, 4 runs (148 to 169 atoms): 121 to 638 s each on 16 vCPUs (AMD EPYC).", "a search for a fragment's poses with the learned potential PET-MAD (141 atoms): 1,799 s on 16 vCPUs (AMD EPYC).", "a search for a step's saddles with the learned potential PET-MAD, 3 runs (141 to 169 atoms): 3,807 to 4,254 s each on 16 vCPUs (AMD EPYC, Intel Xeon).", "a search for a fragment's poses among spectators with the learned potential PET-MAD (169 atoms): 2,028 s on 16 vCPUs (Intel Xeon).", "rev-vdW-DF2 search for a saddle and its ends in our DFT code, with the learned potential PET-MAD choosing the steps, 2 runs (169 atoms): 1,388 to 5,516 s each on 16 vCPUs (AMD EPYC, Intel Xeon).", "r²SCAN+rVV10 single point on a slab in our DFT code, with a search for lower electronic states, 2 runs (148 to 169 atoms): 468 to 541 s each on 16 vCPUs (Intel Xeon).", "optB88-vdW single point on a slab in our DFT code, with a search for lower electronic states, 2 runs (148 to 169 atoms): 103 to 105 s each on 16 vCPUs (AMD EPYC).", "RPBE single point on a slab in our DFT code, with a search for lower electronic states, 2 runs (148 to 169 atoms): 83 to 102 s each on 16 vCPUs (AMD EPYC, Intel Xeon).", "rev-vdW-DF2 force constants of an adsorbate by finite differences in our DFT code, 4 runs (169 atoms): 2,049 to 3,398 s each on 16 vCPUs (AMD EPYC, Intel Xeon)."]}